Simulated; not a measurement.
{"formula": "NaLa2PtO6", "space_group": "P2_1/c", "property": "Bader charges", "method": {"name": "r²SCAN, with Bader's analysis of the density", "program": "our DFT code", "known_error": "In our tests on over 100 crystals, our DFT code's and VASP's mean charges of an element differed by 0.01 e in the median, and by about 0.3 e at most, in perchlorates, where our DFT code's match a calculation with all the electrons."}, "notes": ["A Bader charge is not an oxidation state: in a salt it's usually smaller, and in an alloy it also counts how the atoms share the space.", "Our own script averages the atoms' charges, and gives any maximum of the density on a bond between two like atoms of a non-metal or metalloid to those atoms.", "Electrons between the atoms, as in an electride, count as an atom's unless the density has a maximum there.", "The values leave out spin–orbit coupling.", "The remaining notes are on the crystal's structure and ground state.", "Without a U, r²SCAN can turn an insulating oxide or halide with moments into a metal.", "The magnetic orders were compared without spin–orbit coupling, which is strong on Pt, and can change which is lowest.", "r²SCAN can give a metal moments that are too large, or that the real one lacks, and can choose the wrong order."], "caution": "The crystal's structure or ground state is in some doubt; see the notes after the results.", "structure": {"cell": {"a": 5.6, "b": 5.97, "c": 9.722, "beta": 124.45}, "sites": [["Na", "2a", 0, 0, 0], ["La", "4e", 0.2293, 0.0678, 0.7474], ["Pt", "2d", 0.5, 0, 0.5], ["O", "4e", 0.1552, 0.178, 0.4483], ["O", "4e", 0.2761, 0.7177, 0.4433], ["O", "4e", 0.3687, 0.039, 0.2656]], "relaxed_in": "r²SCAN", "starting_structure": "a calculated one from the Alexandria database"}, "values": {"mean_charges_e": {"Na": 0.86, "La": 2.17, "Pt": 1.74, "O": -1.16}, "mean_basin_volumes_Å3": {"Na": 7.0, "La": 18.2, "Pt": 11.5, "O": 13.2}}, "ground_state": {"method": "r²SCAN", "program": "our DFT code", "energy_above_hull_meV_per_atom": 2, "magnetic_order": "ferromagnetic", "kind_of_order_is_decided_in_this_method": false}, "notes_on_the_results": {"notes": ["The remaining notes are on the crystal's structure and ground state.", "The magnetic order is undecided, since the lowest states are too close to rank with confidence.", "Spin–orbit coupling takes the ground state's largest spin moment from 0.32 to 0.22 μB."]}, "run_times": {"this_property": ["Our DFT code, r²SCAN single point with Bader charges (20 atoms, 384 k-points, spin-polarised): 2.2 min on 16 vCPUs (Intel Xeon)."]}}